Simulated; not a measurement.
{"what": "Modifying a surface, as before an etch: added H, on bare Si(100), with buckled dimers (p(2×2))", "coverage": "12 H atoms in the cell, which is 10.2 per nm², or 3/2 for each (1×1) cell of the unreconstructed face", "series": "The coverage changes, through 2, 4, 6, 8, 10, 12 and 16 in the cell.", "method": "Plane-wave PAW DFT in our DFT code, with a smooth cutoff centred on 570 eV, a Γ-centred 3×3 mesh, a dipole correction, and Gaussian smearing of 0.02 eV, extrapolated to zero. Slabs and gases were relaxed in r²SCAN+rVV10. RPBE, rev-vdW-DF2 and HSE06 are single points on the r²SCAN+rVV10 structures and lattice, and of those only rev-vdW-DF2 has dispersion. The cell keeps the untreated lattice, so a modified layer can be strained. Energies have no zero-point, thermal or spin–orbit terms, and none is a barrier. Each slab's energy had a search for lower electronic states, spin-polarised ones included (a lighter one in HSE06). Each gas is the lowest of a few shapes, in each functional's own lowest spin, which needn't be the measured ground state.", "starting_surface": "H₁₆Si₅₆, over 118.2 Å². The slab was cut from the bulk crystal, with 7 atomic layers and an H-capped back. The lowest 2 layers and their H are held. The p(2×2) buckling stands in for the real face's closely related c(4×2).", "search": "Basin hopping with short anneals, on the learned potentials PET-MAD-XS and PET-MAD-S (1.6), which have no spin, tried 10,985 structures, with the added atoms on the surface, in its bonds and beneath it. From the lowest, 200 more were tried on another learned potential. The lowest structures on like materials and with other added elements were also tried here, first on a learned potential. The surface's own atoms could move, but none was added or lost. A structure didn't count if a molecule had come off (but for a hydride that hydrogen bonds hold), if two like added atoms had bonded, if one lay among the held atoms, or if it stood over 6 Å above the starting top. DFT calculated 20 of them and relaxed 3, with PET-MAD-S choosing the optimiser's steps. The lowest in this cell needn't be the real surface's form, nor one that it can reach.", "known_errors": "This kind's check against measurements passed for structures, and missed for energies and levels. In r²SCAN+rVV10, 25 bond lengths of adatoms on metals, Si and Ge were off by a mean 1.3% (0.03 Å), and the commonest site was right in all 30 layers, though for I on Ni(100) the lowest structure was a rebuilt one, and not the measured overlayer. It overbound H, O, Cl and I on metals by a mean 12% of the bond to the free atom (0.41 eV in 14 cases, against a mark of 8%), and by 28% in the four with a halogen. On those 14, rev-vdW-DF2 erred by 12% and RPBE by 5%. They take the lowest calculated coverage, which can be below the measured one. In r²SCAN+rVV10, eight changes of a work function, ionisation energy or electron affinity were off by a mean 38% (0.51 eV, against a mark of 25%), and 11 of 12 measured signs were right. The largest error was 87% (2.6 eV), for O on diamond, where the search found a rebuilt layer that the real surface needn't have. No binding energy was checked on a semiconductor. Against nine measured enthalpies of reactions among main-group gases, the bare electronic energies were off by a mean 2% (0.16 eV) in r²SCAN+rVV10, 8% in RPBE, 5% in rev-vdW-DF2 and 2% in HSE06. Against four of tungsten's fluorides, which also lack spin–orbit coupling, r²SCAN+rVV10 overbound by a mean 7% (0.9 eV). Removal energies haven't been checked against measurements, and aren't etch rates. They can jump by several eV between coverages, with how well the hole heals. Of about 1,600 whose remaining atoms another calculation also reached, a fifth were over 10% lower with the rest in its lowest known form. RPBE's removal energies can be far below the others'. In one test each on Si, TiN and HfO₂, relaxing the slabs in RPBE at its own volume raised them by 1, 5 and 19% (up to 0.65 eV), which closed under a fifth of that difference. A second search, twice as hard and from another seed, ended over 0.05 eV a cell above or below the first in 3 of 78 plain overlayers, and in 33 of 76 rebuilt layers. Those 33 differed by a median 3% of the mean reaction energy (0.04 eV), and four by over 10%. On the same structures and one k-point, VASP differed from our DFT code by a mean 0.7% in both 173 reaction energies (0.01 eV) and 100 removal energies (0.03 eV). Lower structures can still have been missed. A rebuilt layer's shift of levels depends on the structure that its search ended in, which all the methods share. In 76 such layers a second search moved it by a mean 22% (0.24 eV) in r²SCAN+rVV10, and by up to 2 eV, with a change of sign. It moved 78 plain overlayers' shifts by a mean 4%, and seven of those by 0.05 to 0.5 eV.", "lowest_structure_in_r²SCAN+rVV10": "Back bonds broken in the cell: 2. Added atoms that lie beneath a neighbour: 0. Atoms other than H, N, O, S and halogens that lie over 1.2 Å from the starting places that they best match: 2 Si (up to 1.3 Å).", "reaction_energies_eV (negative is downhill)": [{"reaction": "1/2 H₂(g) → H(surface)", "mean_from_the_starting_surface": {"r²SCAN+rVV10": -0.76, "RPBE": -0.58, "rev-vdW-DF2": -0.67, "HSE06": -0.75}, "methods_on_its_sign": "they agree", "mean_from_10_to_12_in_the_cell": {"r²SCAN+rVV10": -0.15, "RPBE": 0.01, "rev-vdW-DF2": -0.12, "HSE06": -0.1}}, {"reaction": "H(g) → H(surface)", "mean_from_the_starting_surface": {"r²SCAN+rVV10": -3.1, "RPBE": -2.86, "rev-vdW-DF2": -3.09, "HSE06": -3.02}, "methods_on_its_sign": "they agree"}], "taking_off_an_atom": {"about": "The energy to take one atom of the surface into the gas, alone or with ligands from within 5 Å. PET-MAD-S ranked up to 12 unlike atoms that have enough within that reach, mostly with only their own and the nearest others, and DFT relaxed what the easiest of those left behind. That had no further search, so each value is an upper bound on its reaction's energy in this cell. A lone atom was taken from a modified site. Bonds and moves are net changes, since a like atom can drop into the hole. Only these products were tried.", "from_this_surface": [{"leaves_as": "SiH₂(g)", "its_unpaired_electrons_in_r²SCAN+rVV10": 0, "energy_eV": {"r²SCAN+rVV10": 4.84, "RPBE": 3.8, "rev-vdW-DF2": 4.35, "HSE06": 4.6}, "methods_on_the_sign": "they agree", "bonds_cut": {"Si–Si": 2}, "its_ligands": "It had 2 of its 2 ligands already.", "atoms_tried": 8, "largest_move_of_the_rest_Å": 0.45}, {"leaves_as": "SiH₄(g)", "its_unpaired_electrons_in_r²SCAN+rVV10": 0, "energy_eV": {"r²SCAN+rVV10": 3.9, "RPBE": 2.85, "rev-vdW-DF2": 3.54, "HSE06": 3.58}, "methods_on_the_sign": "they agree", "bonds_cut": {"Si–Si": 4, "Si–H": 4}, "net_bonds_gained_by_the_rest": {"Si–Si": 3}, "its_ligands": "It had none of its 4 ligands, and took 4 from other atoms.", "atoms_tried": 7, "largest_move_of_the_rest_Å": 1.48, "with_the_rest_in_its_lowest_known_form": {"about": "Another calculation reached a lower structure of the remaining atoms, from another starting surface on the same held atoms. Getting there from this one may take several hops, which weren't calculated.", "energy_eV": {"r²SCAN+rVV10": 2.3, "RPBE": 1.31, "rev-vdW-DF2": 2.05, "HSE06": 2.07}}}], "from_the_starting_surface": [{"leaves_as": "Si(g)", "its_unpaired_electrons_in_r²SCAN+rVV10": 2, "energy_eV": {"r²SCAN+rVV10": 6.2, "RPBE": 5.56, "rev-vdW-DF2": 5.83, "HSE06": 6.2}, "methods_on_the_sign": "they agree", "bonds_cut": {"Si–Si": 3}, "atoms_tried": 4, "largest_move_of_the_rest_Å": 0.83}]}, "the_modified_layer": {"about": "All in r²SCAN+rVV10, as means over each group. For the surface's own atoms, two numbers are the values before and after the modification. Bonds are judged by distance. A back bond joins two of the starting surface's atoms, other than H and terminal groups, and counts as broken once it's 25% longer or another atom has gone into it. ICOHP (more negative for a stronger covalent bond, and not a bond energy) and the bond order ICOBI come from our DFT code's own, still provisional projection, and compare only between bonds of the same elements. Bader's charges are left out where their basins are in doubt. Löwdin's depend on the projection, and show only trends.", "added_atoms": [{"atoms": "12 H, bonded to 1 Si", "height_over_those_Å": 1.04, "Bader_charge_e": -0.67, "Löwdin_charge_e": -0.06, "H–Si": {"length_Å": 1.491, "ICOHP_eV": -6.08, "ICOBI": 0.94}}], "lowest_and_highest_added_atom_over_the_starting_top_Å": [0.43, 1.11], "mean_distance_to_the_nearest_like_added_atom_Å": {"H": 2.41}, "the_surface's_atoms": [{"atoms": "4 Si, bonded to 1 H of the added atoms", "rise_Å": 0.07, "Bader_charge_e": [-0.01, 0.69], "change_of_Löwdin_charge_e": 0.09, "back_bonds_an_atom": {"before": 3.0, "kept": 3.0}, "kept_back_bonds": {"to": "Si", "length_Å": [2.352, 2.376], "ICOHP_eV": [-5.59, -5.37], "ICOBI": [1.0, 0.93]}}, {"atoms": "4 Si, bonded to 2 H of the added atoms", "rise_Å": 0.2, "Bader_charge_e": [-0.02, 1.35], "change_of_Löwdin_charge_e": 0.21, "back_bonds_an_atom": {"before": 3.0, "kept": 2.0, "broken": 1.0}, "kept_back_bonds": {"to": "Si", "length_Å": [2.358, 2.347], "ICOHP_eV": [-5.47, -5.53], "ICOBI": [0.93, 0.952]}}], "broken_back_bonds_in_the_cell": 2}, "levels_eV": {"about": "The edges are the highest filled and lowest empty levels on the mesh, from the vacuum over the top face. The whole slab's are often states of its untreated back. They are a thin slab's, which may be surface states, and aren't the bulk's ionisation energy or electron affinity.", "edges": {"r²SCAN+rVV10": {"before": {"whole_slab": [-5.34, -4.99]}, "after": {"whole_slab": [-5.25, -3.74]}}, "HSE06": {"before": {"whole_slab": [-5.5, -4.79]}, "after": {"whole_slab": [-5.5, -3.56]}}}, "rise_of_the_vacuum_level_over_the_held_atoms'_potential": {"r²SCAN+rVV10": -0.39, "RPBE": -0.31, "rev-vdW-DF2": -0.3, "HSE06": -0.37}}, "other_structures": {"others_that_r²SCAN+rVV10_relaxed_to_within_0.01_to_0.2_eV_a_cell": 1}, "structure": {"about": "Relaxed in r²SCAN+rVV10, in Cartesian Å, and without its 48 deepest atoms.", "cell": [[10.872, 0.0, 0.0], [0.0, 10.872, 0.0], [0.0, 0.0, 29.0]], "added": ["H 2.56 0.14 12.33", "H 0.14 2.56 12.33", "H 10.74 8.32 12.33", "H 8.31 10.74 12.33", "H 3.29 4.88 12.19", "H 6.00 7.58 12.19", "H 7.58 6.00 12.19", "H 4.87 3.30 12.18", "H 6.48 1.61 11.66", "H 9.27 4.39 11.66", "H 4.39 9.27 11.66", "H 1.60 6.49 11.65"], "others": ["Si 5.54 2.60 11.06", "Si 2.59 5.54 11.06", "Si 5.33 8.28 11.06", "Si 8.28 5.33 11.06", "Si 2.21 0.50 10.93", "Si 10.37 8.66 10.93", "Si 8.66 10.37 10.93", "Si 0.50 2.21 10.93", "Si 4.06 6.81 9.74", "Si 6.81 4.07 9.74", "Si 1.39 4.03 9.72", "Si 9.48 6.84 9.72", "Si 6.84 9.48 9.72", "Si 4.03 1.39 9.72", "Si 1.28 9.59 9.71", "Si 9.59 1.28 9.71", "Si 10.87 5.44 8.41", "Si 5.44 0.00 8.41", "Si 2.69 8.18 8.41", "Si 8.18 2.69 8.41", "Si 5.44 5.44 8.39", "Si 2.76 2.77 8.30", "Si 8.11 8.11 8.30", "Si 10.87 0.00 8.23"]}, "run_times": ["r²SCAN+rVV10 relaxation of the starting surface in our DFT code, with other functionals' single points (72 atoms): 426 s on 16 vCPUs (AMD EPYC).", "r²SCAN+rVV10 relaxations of a gas in our DFT code, with other functionals' single points, 5 runs (1 to 5 atoms): 29 to 470 s each on 8 vCPUs (AMD EPYC).", "r²SCAN+rVV10 relaxations with the treatment undone, in our DFT code (72 atoms): 265 s on 16 vCPUs (AMD EPYC).", "r²SCAN+rVV10 relaxations of the surfaces that products leave behind, in our DFT code, with other functionals' single points, 2 runs (71 to 79 atoms): 1,084 to 1,726 s each on 16 vCPUs (AMD EPYC).", "HSE06 single points in our DFT code, from r²SCAN+rVV10's states, 2 runs (71 to 84 atoms): 52 s each on one H200.", "basin hopping on the learned potentials PET-MAD-XS and PET-MAD-S (1.6), 2 runs (84 atoms): 1,874 to 2,123 s each on 16 vCPUs (AMD EPYC).", "random changes to structures, with no calculation: 7 s on 4 vCPUs (AMD EPYC).", "relaxations with a learned potential, and not DFT, 3 runs (84 atoms): 1 to 27 s each on one shared H100.", "r²SCAN+rVV10 relaxations of a coverage's candidates in our DFT code, with other functionals' single points (84 atoms): 1,327 s on 16 vCPUs (Intel Xeon)."]}